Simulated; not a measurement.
{"formula": "SrGa2Si2", "space_group": "I4/mmm", "property": "relaxed structure and formation energy", "method": {"name": "r²SCAN", "program": "dft", "known_error": "On alloys and other crystals with few anions or none in our tests, it missed measured formation enthalpies by 0.05 eV per atom and volumes by 1.5% on average. Its competing phases and elements may have used any of our builds. Put on one zero, their energies agreed within 0.13 meV per atom in nine of ten, but about one magnetic run in fifty ended in another state."}, "notes": ["A learned potential took the relaxation's first steps, and DFT finished it. No distortion of lower symmetry was looked for, except any that an order of spins or orbitals brings, so the crystal may be unstable against one.", "The hull is built from a list of measured and predicted phases of these elements, in the same method. Most of those were relaxed by a learned potential and then loosely by DFT, which in a few left the potential's cell as it was.", "The states at the Fermi level are averaged over about 0.1 eV.", "The formation energy is relative to fcc Sr (ferromagnetic in r²SCAN, unlike the real metal; the moments lower that metal by about 8 meV per Sr atom), α-Ga and diamond Si."], "values": {"formation_energy_eV_per_atom": -0.257, "energy_above_hull_meV_per_atom": 130, "cohesive_energy_eV_per_atom": 3.62, "band_gap_eV": 0.0, "states_at_fermi_level_per_eV_per_atom": 0.3, "unenhanced_sommerfeld_coefficient_mJ_per_K2_per_mol_of_atoms": 0.72, "density_g_per_cm3": 4.61, "volume_Å3_per_atom": 20.39, "magnetic_order": "none", "dimensions_of_bonding": 3, "is_polar": false, "nearest_neighbours_Å": {"Si–Si": 2.42, "Ga–Si": 2.59, "Sr–Ga": 3.31}, "neighbours": {"Sr": "8 Ga at 3.31 Å and 10 Si (8 at 3.50 and 2 at 3.51 Å)", "Ga": "4 Si at 2.59 Å, 4 Ga at 3.29 Å and 4 Sr at 3.31 Å", "Si": "1 Si at 2.42 Å, 4 Ga at 2.59 Å and 5 Sr (4 at 3.50 and 1 at 3.51 Å)"}, "lowest_mixture_of_other_formulas": [{"formula": "Sr2Ga3Si", "space_group": "Fmmm", "share_of_atoms": 0.48, "formation_energy_eV_per_atom": -0.607, "structure_is_from": "OQMD"}, {"formula": "Si", "share_of_atoms": 0.32}, {"formula": "SrGa4", "space_group": "I4/mmm", "share_of_atoms": 0.2, "formation_energy_eV_per_atom": -0.479, "structure_is_from": "the Materials Project"}], "energy_above_that_mixture_meV_per_atom": 130}, "structure": {"cell": {"a": 4.648, "c": 9.441}, "sites": [["Sr", "2a", 0, 0, 0], ["Ga", "4d", 0, 0.5, 0.25], ["Si", "4e", 0, 0, 0.3717]], "relaxed_in": "r²SCAN", "before_relaxation": {"source": "a calculated one from the Alexandria database", "space_group": "I4/mmm", "cell": {"a": 4.682, "c": 9.525}, "sites": [["Sr", "2a", 0, 0, 0], ["Ga", "4d", 0, 0.5, 0.25], ["Si", "4e", 0, 0, 0.3721]]}}, "notes_on_the_results": {"notes": ["Another structure of this formula, one built by analogy with a form of SrAl₂Si₂, in space group P-3m1, lies 15 meV per atom below the crystal. That structure has a formation energy of −0.272 eV per atom and 22.4 Å³ per atom, and is listed with 5 atoms in its primitive cell. On its own mesh of k-points, that structure's gap is zero in r²SCAN.", "No moments survive from a start with parallel spins."]}, "run_times": {"relaxation_and_ground_state": ["The learned potential PET-MAD, first guess at the structure, which DFT may not use (5 atoms): 8 s on 4 vCPUs (AMD EPYC).", "r²SCAN single point, 4 runs (5 atoms): from 6 s (400 k-points, light settings) to 11 s (864 k-points) on 4 vCPUs (Intel Xeon), summing to 36 s.", "r²SCAN relaxation (5 atoms, 400 k-points, 5 steps): 14 s on 4 vCPUs (Intel Xeon).", "r²SCAN single point with band energies (5 atoms, 432 k-points, bands at 199 k-points): 17 s on 4 vCPUs (Intel Xeon).", "Together these used 5.0 vCPU-minutes."]}}